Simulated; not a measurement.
{"formula": "Sc2Rh4ZnAl", "space_group": "P4/mmm", "property": "orbital make-up of the electronic states", "method": {"name": "r²SCAN, with Löwdin's projections of the states", "program": "our DFT code", "known_error": "In our tests on 61 crystals, our DFT code and VASP agreed within 0.05 eV on a centre and 1 point on a share nine times in ten, but another choice of orbitals often changes a share by 10 to 60% of itself, and typically moves a centre by 0.1 eV, or by 0.3 for an early metal's d and 0.7 for a metal's p."}, "notes": ["Our DFT code projects the states on free atoms' orbitals, made orthogonal by Löwdin's method, and our own script averages over energy, so counts and shares are approximate.", "A shell's centre is the mean energy of the middle 80% of its filled states, over all its element's atoms, and its marks are the means around their 10% and 90% points. Its count includes its share of the bonds, so a formally empty shell has one too.", "In our tests against measurement (in arXiv:1505.05245 and arXiv:2007.11150), r²SCAN put the d states of Zn and Cd 1.6 to 3.2 eV too high.", "Energies are from the Fermi level, and states are counted down to −12 eV, or −17 for Sc 3d, Zn 3d and Al 3p. A shell may have gaps between its marks, so its centre is a mean and needn't be a level. Weight in a distant band can pull a mark far out, and the centre too.", "Densities of states are of both spins, and are converged to about 5%, except beside narrow peaks and in dips. Those at the Fermi level are averaged over about 0.1 eV, so beside a steep edge they take in its tail.", "The rest of the states lies in shells that aren't named, such as most elements' outer s, or in no orbital, as between the atoms. Most metals' empty p shells aren't projected on, so their neighbours' counts and shares take in part of that weight.", "The d shell of Sc is wide enough to take in part of the neighbours' states, so its weight in the filled states and at the Fermi level can be too high."], "structure": {"cell": {"a": 4.368, "c": 6.197}, "sites": [["Sc", "1a", 0, 0, 0], ["Sc", "1d", 0.5, 0.5, 0.5], ["Rh", "4i", 0, 0.5, 0.2459], ["Zn", "1b", 0, 0, 0.5], ["Al", "1c", 0.5, 0.5, 0]], "relaxed_in": "r²SCAN", "starting_structure": "a calculated one from the Open Quantum Materials Database"}, "values": {"filled_shells": {"Sc 3d": {"electrons_per_atom": 1.8, "centre_eV": -2.58, "lower_mark_eV": -5.0, "upper_mark_eV": -0.6}, "Rh 4d": {"electrons_per_atom": 8.5, "centre_eV": -2.41, "lower_mark_eV": -4.1, "upper_mark_eV": -1.1}, "Zn 3d": {"electrons_per_atom": 10.0, "centre_eV": -6.74, "lower_mark_eV": -6.8, "upper_mark_eV": -6.3}, "Al 3p": {"electrons_per_atom": 2.2, "centre_eV": -3.32, "lower_mark_eV": -4.9, "upper_mark_eV": -0.7}}, "states_at_the_fermi_level_per_eV_per_atom": 0.32, "mean_states_per_eV_per_atom_in_ranges_from_the_fermi_level": {"−1.5 to 0 eV": 0.81, "−0.3 to 0 eV": 0.4, "0 to 0.3 eV": 0.24, "0 to 1.5 eV": 0.35}, "shares_at_the_fermi_level_percent": {"Rh 4d": 39, "Sc 3d": 25, "Al 3p": 13, "the rest": 23}, "states_at_the_fermi_level_per_eV_per_atom_of_its_element": {"Sc 3d": 0.32, "Rh 4d": 0.25, "Zn 3d": 0.007, "Al 3p": 0.32}}, "ground_state": {"method": "r²SCAN", "program": "our DFT code", "energy_above_hull_meV_per_atom": 0, "magnetic_order": "none"}, "notes_on_the_results": {"notes": ["Within 1.5 eV of the Fermi level the density of states, per eV and atom and averaged over about 0.1 eV, is highest (1.78) at the lower end of that range. Within 1.5 eV of the Fermi level it is lowest (0.10) at +0.55 eV."]}, "run_times": {"this_property": ["Our DFT code, r²SCAN single point with density of states (8 atoms, 384 k-points, 2,475-point k-mesh for the density of states): 16 s on 16 vCPUs (AMD EPYC)."]}}